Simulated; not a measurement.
{"formula": "RbHgSbSe3", "space_group": "P2_1/c", "property": "Mössbauer parameters", "of": {"nucleus": "121Sb"}, "method": {"name": "r²SCAN+rVV10", "program": "dft", "known_error": "In our tests its isomer shifts missed 16 measured ones by 0.5 mm/s on average, and its quadrupole couplings missed 83 measured ones of various elements, three of them Sb's, by 10% in the median."}, "notes": ["The parameters are for atoms at rest. Velocities are for the γ ray of 37.13 keV. The coupling is eQVzz, for the ground level's tabulated quadrupole moment Q of −543 mb (Stone, IAEA, INDC(NDS)-0833, 2021).", "The isomer shift is against InSb, from the density at the nucleus by a straight line that is fitted to the measured shifts of 16 sites. In our tests that line put InSb itself at +0.47 mm/s, and not at zero. How well it ranks similar crystals hasn't been tested.", "Spin–orbit coupling is left out, which can move the gradients at and beside Hg and Sb. In our tests it moved some heavy elements' by next to nothing, and Bi's in Bi₂Se₃ by over half.", "The remaining notes are on the crystal's structure and ground state.", "The gap in r²SCAN+rVV10 is typically 20 to 30% too narrow, by our tests."], "structure": {"cell": {"a": 7.716, "b": 11.276, "c": 8.885, "beta": 106.77}, "sites": [["Rb", "4e", 0.0083, 0.2364, 0.3786], ["Hg", "4e", 0.411, 0.7488, 0.4779], ["Sb", "4e", 0.4367, 0.0014, 0.2334], ["Se", "4e", 0.2241, 0.5504, 0.4558], ["Se", "4e", 0.2233, 0.5519, 0.9044], ["Se", "4e", 0.3647, 0.2295, 0.2165]], "relaxed_in": "r²SCAN+rVV10", "starting_structure": "a measured one from the Crystallography Open Database"}, "values": {"sites": {"Sb": {"isomer_shift_mm_per_s": -5.2, "quadrupole_coupling_mm_per_s": 7.88, "Vzz_1e21_V_per_m2": -18.0, "asymmetry": 0.18, "Vzz_axis": "at 56° to its shortest bond (to Se)"}}}, "ground_state": {"method": "r²SCAN+rVV10", "program": "dft", "energy_above_hull_meV_per_atom": 0, "magnetic_order": "none"}, "notes_on_the_results": {"notes": ["By Löwdin's projections, Sb's valence shell holds 1.85 s and 2.55 p electrons, of which the p orbital along the axis of Vzz holds 0.98 electrons, and the two across it 0.79 each on average. These counts move charge from anions to cations, so they compare only between sites with like neighbours, and to about 0.03 electron. In our tests an imbalance of under 0.2 electron followed the gradient poorly. In a few test crystals an s electron was worth about −19 mm/s of shift, and a p electron +1."]}, "run_times": {"this_property": ["r²SCAN+rVV10 single point with electric field gradients (24 atoms, 60 k-points): 29 s on 16 vCPUs (AMD EPYC).", "r²SCAN+rVV10 single point (24 atoms, 60 k-points): 41 s on 16 vCPUs (AMD EPYC).", "Together these used 19 vCPU-minutes."]}}